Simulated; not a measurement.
{"material": "amorphous Mg₂P₂O₇ on Si", "family": "amorphous insulators on silicon, germanium and other cubic channels", "design": {"channel": "Si", "host": "P", "guest": "Mg", "share": 0.5, "nitrogen": 0}, "what": "one periodic stack of amorphous Mg₂P₂O₇ and Si(001), with two interfaces", "formula": "Mg24O100P24Si88", "method": "A stack is periodic, with two abrupt interfaces on Si(001), and has no native oxide, interlayer, hydrogen or fixed charge. The insulator has just enough extra anions to take the electrons of the faces' cut bonds. The insulator was melted and quenched between the faces by the learned potential PET-MAD, with every mass set to 25 u, under restraints that keep the channel whole, its back bonds free of anions, the anions apart and the film unpolarised. Then r²SCAN relaxed it for up to about eight steps at one k-point, with the channel's inner planes held, and lined up the two sides by the potentials at their atoms. The insulator's edges are medians over 6 cells of the glass alone, which PET-MAD quenched and r²SCAN relaxed. They are from PBE0 with 1/ε∞ of exact exchange, in one snapshot of PET-MAD's zero-point and 300 K vibrations. The channel's edges are HSE06's at r²SCAN's lattice, with the valence edge raised as spin–orbit coupling raises r²SCAN's. The code is our DFT code, but for the channel's lattice and spin–orbit shift and the glass's ε∞, which are VASP's.", "check_against_measurements": {"summary": "This method failed its check, against internal photoemission from one group on 12 channels and photoemission from seven groups on silicon. Between channels, a change in the insulator's conduction edge over the channel's valence edge was 0.68 eV off (root mean square), where 0.5 was allowed and predicting no change gives 0.70. A change of insulator was 0.69 eV off for electrons, against 0.64, and 0.87 for holes, against 0.92. Without silica, both were about twice as far off as predicting no change. Against internal photoemission, the conduction edges of insulators other than silica lay 0.5 eV too low on silicon, on average, and 0.5 eV too high on germanium. Barriers for holes were 0.7 eV too high on average, and Al₂O₃'s and HfO₂'s on silicon 0.9 to 2.3 eV too high. Nine of the alloy channels weren't compared, SiGe among them. The channel's gap, which the barrier for electrons subtracts, is unchecked, as are the density, the permittivity and the bonds.", "properties": {}}, "caveats": ["The potential feels no long-range field, and it sets where the ions near the interface end up, and so the interface's dipole. Melting eight pairs again in r²SCAN moved their mean barriers by up to 0.7 eV, and the standard errors leave that out.", "A stack has a gap if r²SCAN gives it over 0.3 eV at its one k-point. The others are averaged in, and the mean is unsound if they are the majority.", "By our own rule, a cell is partly crystallised if its cations' strongest Bragg peak is over half a perfect crystal's. Glassy ones have 0.15 to 0.4 of it, and some lie between.", "The hybrid's gaps of these glasses can miss those of real films by about 2 eV either way. Silica's is 9.9 eV against a measured 8.9 (Afanas'ev and Stesmans, 2000)."], "against_photoemission": "This very pair wasn't compared. In the check's MgO on Si, the insulator's conduction edge over the channel's valence edge is 0.80 eV below one group's measured value, and the barrier for holes is 0.31 eV above what follows from that group's gap of the insulator. This design may miss by another amount.", "this_stack": {"electron_barrier_ev": 3.895, "hole_barrier_ev": 3.879, "r2scan_gap_at_one_k_point_ev": 0.401}, "mean_of_all_stacks": {"electron_barrier_ev": null, "hole_barrier_ev": null, "percent_with_a_gap": 30.0}, "partly_crystallised": false, "strongest_bragg_peak_of_the_cations": 0.212, "mean_atom_of_the_channel_faces": {"bonds_to_insulator_anions": 2.062, "bonds_to_insulator_cations": 0.0, "bonds_along_the_face": 0.0, "share_with_under_four_bonds": 0.0}, "largest_force_left_ev_angstrom": 0.456, "quench_ps": 13.8, "structure_from_learned_potential": {"lattice_angstrom": [[10.88, 0.0, 0.0], [0.0, 10.88, 0.0], [0.0, 0.0, 33.351]], "sites_fractional": [["Si", 0.0273, 0.029, 0.4063], ["Si", 0.2421, 0.2348, 0.403], ["Si", 0.0315, 0.5116, 0.4092], ["Si", 0.2222, 0.7407, 0.4132], ["Si", 0.5099, 0.0406, 0.4132], ["Si", 0.7328, 0.2365, 0.4067], ["Si", 0.5333, 0.5252, 0.4083], ["Si", 0.7364, 0.7405, 0.4101], ["Si", 0.1309, 0.3775, 0.364], ["Si", 0.3792, 0.1242, 0.3627], ["Si", 0.1245, 0.8753, 0.3664], ["Si", 0.3747, 0.6326, 0.3721], ["Si", 0.6273, 0.3782, 0.3656], ["Si", 0.8757, 0.1274, 0.3661], ["Si", 0.6188, 0.8824, 0.3712], ["Si", 0.8783, 0.624, 0.3699], ["Si", 1.0, 0.2527, 0.3257], ["Si", 0.2509, 0.9968, 0.3254], ["Si", 0.9985, 0.7494, 0.327], ["Si", 0.2576, 0.5065, 0.327], ["Si", 0.5019, 0.2543, 0.325], ["Si", 0.7485, 0.9985, 0.3276], ["Si", 0.4993, 0.7539, 0.3286], ["Si", 0.7553, 0.5024, 0.3266], ["Si", 0.125, 0.125, 0.2854], ["Si", 0.375, 0.375, 0.2854], ["Si", 0.125, 0.625, 0.2854], ["Si", 0.375, 0.875, 0.2854], ["Si", 0.625, 0.125, 0.2854], ["Si", 0.875, 0.375, 0.2854], ["Si", 0.625, 0.625, 0.2854], ["Si", 0.875, 0.875, 0.2854], ["Si", 0.0, 0.0, 0.2447], ["Si", 0.25, 0.25, 0.2447], ["Si", 0.0, 0.5, 0.2447], ["Si", 0.25, 0.75, 0.2447], ["Si", 0.5, 0.0, 0.2447], ["Si", 0.75, 0.25, 0.2447], ["Si", 0.5, 0.5, 0.2447], ["Si", 0.75, 0.75, 0.2447], ["Si", 0.125, 0.375, 0.2039], ["Si", 0.375, 0.125, 0.2039], ["Si", 0.125, 0.875, 0.2039], ["Si", 0.375, 0.625, 0.2039], ["Si", 0.625, 0.375, 0.2039], ["Si", 0.875, 0.125, 0.2039], ["Si", 0.625, 0.875, 0.2039], ["Si", 0.875, 0.625, 0.2039], ["Si", 0.0, 0.25, 0.1631], ["Si", 0.25, 0.0, 0.1631], ["Si", 0.0, 0.75, 0.1631], ["Si", 0.25, 0.5, 0.1631], ["Si", 0.5, 0.25, 0.1631], ["Si", 0.75, 0.0, 0.1631], ["Si", 0.5, 0.75, 0.1631], ["Si", 0.75, 0.5, 0.1631], ["Si", 0.125, 0.125, 0.1223], ["Si", 0.375, 0.375, 0.1223], ["Si", 0.125, 0.625, 0.1223], ["Si", 0.375, 0.875, 0.1223], ["Si", 0.625, 0.125, 0.1223], ["Si", 0.875, 0.375, 0.1223], ["Si", 0.625, 0.625, 0.1223], ["Si", 0.875, 0.875, 0.1223], ["Si", 0.9963, 0.0073, 0.0808], ["Si", 0.2492, 0.2464, 0.0826], ["Si", 0.9994, 0.5015, 0.0821], ["Si", 0.2476, 0.7529, 0.0817], ["Si", 0.5067, 0.0002, 0.08], ["Si", 0.7463, 0.2502, 0.0798], ["Si", 0.5005, 0.5025, 0.0809], ["Si", 0.7491, 0.7522, 0.08], ["Si", 0.1103, 0.3592, 0.0438], ["Si", 0.3821, 0.132, 0.0414], ["Si", 0.1289, 0.8858, 0.0413], ["Si", 0.3722, 0.6281, 0.0409], ["Si", 0.626, 0.3828, 0.0383], ["Si", 0.8679, 0.1255, 0.0383], ["Si", 0.6377, 0.8836, 0.0356], ["Si", 0.8785, 0.6283, 0.0404], ["Si", 0.9623, 0.2734, 0.9952], ["Si", 0.2752, 0.9916, 0.0016], ["Si", 0.9901, 0.7755, 0.0025], ["Si", 0.255, 0.4698, 0.0097], ["Si", 0.4747, 0.2826, 0.9987], ["Si", 0.7777, 0.9685, 0.9814], ["Si", 0.478, 0.7768, 0.0006], ["Si", 0.7673, 0.4951, 0.9978], ["P", 0.949, 0.3546, 0.7446], ["O", 0.7848, 0.0948, 0.958], ["O", 0.6722, 0.375, 0.8157], ["P", 0.3916, 0.7035, 0.8355], ["P", 0.095, 0.2635, 0.6015], ["Mg", 0.9093, 0.3232, 0.483], ["O", 0.4998, 0.7279, 0.9512], ["P", 0.1368, 0.0169, 0.7741], ["Mg", 0.4046, 0.1061, 0.9309], ["O", 0.3114, 0.2861, 0.4406], ["O", 0.8411, 0.3899, 0.6462], ["Mg", 0.7427, 0.8561, 0.8319], ["O", 0.5121, 0.9785, 0.9144], ["O", 0.3303, 0.348, 0.7497], ["P", 0.8844, 0.5844, 0.5018], ["O", 0.6775, 0.1229, 0.5676], ["P", 0.4169, 0.9944, 0.5605], ["O", 0.0104, 0.2901, 0.7102], ["Mg", 0.5283, 0.3737, 0.9109], ["O", 0.1333, 0.5903, 0.9009], ["P", 0.8633, 0.6163, 0.8446], ["O", 0.132, 0.1355, 0.4112], ["Mg", 0.5505, 0.2498, 0.5628], ["P", 0.4539, 0.457, 0.4948], ["O", 0.7348, 0.9721, 0.5135], ["Mg", 0.3706, 0.1731, 0.7307], ["Mg", 0.4571, 0.9931, 0.8089], ["O", 0.5742, 0.0266, 0.65], ["O", 0.0727, 0.7234, 0.5814], ["O", 0.0331, 0.8463, 0.516], ["O", 0.0147, 0.2299, 0.9532], ["P", 0.6379, 0.9289, 0.9052], ["O", 0.8633, 0.4609, 0.5232], ["O", 0.4721, 0.5939, 0.8312], ["O", 0.2142, 0.3169, 0.617], ["Mg", 0.205, 0.9145, 0.4976], ["O", 0.5135, 0.4618, 0.4522], ["O", 0.5089, 0.0996, 0.7606], ["Mg", 0.1615, 0.4782, 0.4886], ["P", 0.826, 0.5253, 0.6577], ["O", 0.4353, 0.5299, 0.9193], ["O", 0.3791, 0.8856, 0.9925], ["O", 0.5055, 0.2426, 0.9527], ["O", 0.4441, 0.3324, 0.8595], ["O", 0.1207, 0.0425, 0.8231], ["O", 0.6519, 0.9706, 0.7202], ["Mg", 0.3724, 0.3748, 0.6322], ["O", 0.6611, 0.4071, 0.5721], ["O", 0.4481, 0.4676, 0.5881], ["P", 0.1518, 0.622, 0.9433], ["O", 0.0148, 0.4425, 0.4519], ["O", 0.061, 0.7019, 0.7323], ["O", 0.7869, 0.3007, 0.4446], ["O", 0.6338, 0.6318, 0.4176], ["P", 0.4056, 0.6614, 0.9243], ["O", 0.1699, 0.3184, 0.511], ["P", 0.5667, 0.5142, 0.5702], ["Mg", 0.1121, 0.6943, 0.8551], ["O", 0.8141, 0.377, 0.7396], ["Mg", 0.8401, 0.143, 0.9041], ["O", 0.5468, 0.9317, 0.5574], ["P", 0.0279, 0.9766, 0.8539], ["P", 0.7144, 0.9946, 0.6734], ["O", 0.2484, 0.0526, 0.9583], ["O", 0.7202, 0.0163, 0.8821], ["O", 0.7441, 0.1355, 0.7654], ["O", 0.027, 0.1827, 0.6306], ["O", 0.2586, 0.6802, 0.8215], ["O", 0.637, 0.9533, 0.7955], ["Mg", 0.9048, 0.2313, 0.6675], ["O", 0.2513, 0.8083, 0.4534], ["O", 0.3179, 0.5804, 0.7402], ["O", 0.0883, 0.862, 0.8688], ["O", 0.2893, 0.2095, 0.8989], ["O", 0.4831, 0.2252, 0.6197], ["O", 0.9907, 0.2906, 0.7836], ["P", 0.6886, 0.9892, 0.5558], ["O", 0.6132, 0.6365, 0.5834], ["O", 0.8328, 0.2387, 0.8502], ["O", 0.4361, 0.0367, 0.4535], ["O", 0.9867, 0.9794, 0.4479], ["O", 0.9828, 0.1833, 0.5079], ["O", 0.2059, 0.8975, 0.769], ["Mg", 0.507, 0.4316, 0.8114], ["O", 0.8549, 0.4684, 0.847], ["O", 0.9453, 0.5693, 0.6829], ["O", 0.0432, 0.6138, 0.5115], ["O", 0.465, 0.3256, 0.5098], ["Mg", 0.8738, 0.9116, 0.4843], ["O", 0.3617, 0.382, 0.9913], ["O", 0.7558, 0.6743, 0.8229], ["O", 0.2223, 0.1249, 0.7618], ["O", 0.3314, 0.5182, 0.4929], ["P", 0.117, 0.1925, 0.5197], ["O", 0.0184, 0.4862, 0.7486], ["O", 0.6376, 0.807, 0.8815], ["O", 0.2335, 0.3022, 0.8323], ["O", 0.7552, 0.9059, 0.5851], ["Mg", 0.1362, 0.1464, 0.9242], ["O", 0.3906, 0.0158, 0.6077], ["Mg", 0.7281, 0.6948, 0.9222], ["P", 0.3348, 0.2404, 0.8557], ["Mg", 0.8928, 0.1349, 0.797], ["Mg", 0.2148, 0.7152, 0.7613], ["O", 0.837, 0.6352, 0.7459], ["Mg", 0.1752, 0.2968, 0.7789], ["P", 0.6422, 0.0455, 0.76], ["O", 0.4263, 0.1214, 0.5419], ["O", 0.6285, 0.1327, 0.416], ["P", 0.3922, 0.4665, 0.7299], ["O", 0.1339, 0.1664, 0.566], ["O", 0.1981, 0.0959, 0.4987], ["P", 0.4584, 0.1015, 0.6401], ["O", 0.5427, 0.5365, 0.5221], ["O", 0.4065, 0.4401, 0.6857], ["O", 0.0124, 0.3582, 0.5814], ["O", 0.1657, 0.509, 0.97], ["O", 0.9061, 0.9619, 0.8312], ["Mg", 0.8478, 0.4218, 0.5844], ["O", 0.7718, 0.1212, 0.6755], ["O", 0.9842, 0.6362, 0.823], ["P", 0.0191, 0.7309, 0.5416], ["O", 0.3212, 0.912, 0.5438], ["O", 0.2816, 0.6903, 0.948], ["O", 0.521, 0.4731, 0.7516], ["O", 0.0116, 0.0711, 0.8879], ["O", 0.4354, 0.8222, 0.8184], ["O", 0.7969, 0.7968, 0.4481], ["O", 0.703, 0.8787, 0.9455], ["O", 0.0089, 0.0326, 0.7588], ["O", 0.8387, 0.5916, 0.6172], ["O", 0.7106, 0.5532, 0.6805], ["O", 0.8706, 0.6963, 0.5396], ["O", 0.1328, 0.6191, 0.4207], ["O", 0.6955, 0.3684, 0.8918], ["O", 0.377, 0.1196, 0.676], ["P", 0.961, 0.6094, 0.7292], ["Mg", 0.6986, 0.5145, 0.7383], ["P", 0.758, 0.3592, 0.851], ["O", 0.7095, 0.5692, 0.9615], ["Mg", 0.3659, 0.1772, 0.4858], ["O", 0.0584, 0.7112, 0.9613], ["O", 0.3831, 0.1208, 0.8382], ["O", 0.3807, 0.7311, 0.8845], ["Mg", 0.7594, 0.7317, 0.5911], ["O", 0.9001, 0.8778, 0.9824], ["O", 0.8673, 0.3875, 0.9859], ["O", 0.8682, 0.6629, 0.888]]}, "structure_after_r2scan": {"lattice_angstrom": [[10.88, 0.0, 0.0], [0.0, 10.88, 0.0], [0.0, 0.0, 33.351]], "sites_fractional": [["Si", 0.0301, 0.0253, 0.407], ["Si", 0.2375, 0.2383, 0.4051], ["Si", 0.0338, 0.5107, 0.4095], ["Si", 0.2261, 0.7382, 0.4124], ["Si", 0.508, 0.0427, 0.414], ["Si", 0.7325, 0.2353, 0.4078], ["Si", 0.5363, 0.5249, 0.4081], ["Si", 0.7379, 0.7393, 0.4112], ["Si", 0.1294, 0.3775, 0.3632], ["Si", 0.3776, 0.1283, 0.3635], ["Si", 0.127, 0.8742, 0.3662], ["Si", 0.3764, 0.6296, 0.3717], ["Si", 0.6289, 0.3776, 0.3657], ["Si", 0.8757, 0.1251, 0.3674], ["Si", 0.6186, 0.8829, 0.3715], ["Si", 0.8794, 0.6226, 0.37], ["Si", 0.9983, 0.2501, 0.3262], ["Si", 0.2518, 0.9983, 0.3259], ["Si", 0.999, 0.7494, 0.3271], ["Si", 0.2575, 0.5059, 0.3268], ["Si", 0.5024, 0.2544, 0.3254], ["Si", 0.7482, 0.9986, 0.328], ["Si", 0.4999, 0.7538, 0.3288], ["Si", 0.7555, 0.5025, 0.3267], ["Si", 0.125, 0.125, 0.2854], ["Si", 0.375, 0.375, 0.2854], ["Si", 0.125, 0.625, 0.2854], ["Si", 0.375, 0.875, 0.2854], ["Si", 0.625, 0.125, 0.2854], ["Si", 0.875, 0.375, 0.2854], ["Si", 0.625, 0.625, 0.2854], ["Si", 0.875, 0.875, 0.2854], ["Si", 0.0, 0.0, 0.2447], ["Si", 0.25, 0.25, 0.2447], ["Si", 0.0, 0.5, 0.2447], ["Si", 0.25, 0.75, 0.2447], ["Si", 0.5, 0.0, 0.2447], ["Si", 0.75, 0.25, 0.2447], ["Si", 0.5, 0.5, 0.2447], ["Si", 0.75, 0.75, 0.2447], ["Si", 0.125, 0.375, 0.2039], ["Si", 0.375, 0.125, 0.2039], ["Si", 0.125, 0.875, 0.2039], ["Si", 0.375, 0.625, 0.2039], ["Si", 0.625, 0.375, 0.2039], ["Si", 0.875, 0.125, 0.2039], ["Si", 0.625, 0.875, 0.2039], ["Si", 0.875, 0.625, 0.2039], ["Si", 0.0, 0.25, 0.1631], ["Si", 0.25, 0.0, 0.1631], ["Si", 0.0, 0.75, 0.1631], ["Si", 0.25, 0.5, 0.1631], ["Si", 0.5, 0.25, 0.1631], ["Si", 0.75, 0.0, 0.1631], ["Si", 0.5, 0.75, 0.1631], ["Si", 0.75, 0.5, 0.1631], ["Si", 0.125, 0.125, 0.1223], ["Si", 0.375, 0.375, 0.1223], ["Si", 0.125, 0.625, 0.1223], ["Si", 0.375, 0.875, 0.1223], ["Si", 0.625, 0.125, 0.1223], ["Si", 0.875, 0.375, 0.1223], ["Si", 0.625, 0.625, 0.1223], ["Si", 0.875, 0.875, 0.1223], ["Si", 0.9925, 0.0073, 0.0785], ["Si", 0.2501, 0.2448, 0.0823], ["Si", 0.0035, 0.4959, 0.0831], ["Si", 0.2472, 0.7531, 0.082], ["Si", 0.5042, 0.9999, 0.0812], ["Si", 0.7436, 0.252, 0.0793], ["Si", 0.5003, 0.5016, 0.0808], ["Si", 0.7542, 0.7435, 0.0828], ["Si", 0.1141, 0.3595, 0.0429], ["Si", 0.3818, 0.1293, 0.0411], ["Si", 0.1285, 0.8836, 0.0411], ["Si", 0.3694, 0.6262, 0.0412], ["Si", 0.624, 0.383, 0.0372], ["Si", 0.8682, 0.1392, 0.0336], ["Si", 0.6266, 0.862, 0.0419], ["Si", 0.8813, 0.6197, 0.0432], ["Si", 0.9649, 0.2873, 0.9941], ["Si", 0.2738, 0.99, 0.0019], ["Si", 0.9931, 0.7615, 0.0057], ["Si", 0.2582, 0.4697, 0.0098], ["Si", 0.4739, 0.2787, 0.9984], ["Si", 0.761, 0.9271, 0.9929], ["Si", 0.471, 0.7716, 0.0008], ["Si", 0.766, 0.5013, 0.9987], ["P", 0.9363, 0.3439, 0.7468], ["O", 0.7927, 0.0729, 0.994], ["O", 0.662, 0.368, 0.818], ["P", 0.3828, 0.694, 0.8348], ["P", 0.1003, 0.2459, 0.6035], ["Mg", 0.9141, 0.3169, 0.4825], ["O", 0.4986, 0.727, 0.9515], ["P", 0.1218, 0.9959, 0.7755], ["Mg", 0.3972, 0.1062, 0.9286], ["O", 0.2936, 0.2952, 0.4446], ["O", 0.839, 0.3726, 0.6465], ["Mg", 0.7413, 0.8417, 0.8269], ["O", 0.5092, 0.979, 0.9146], ["O", 0.3155, 0.3232, 0.7453], ["P", 0.8986, 0.5757, 0.5018], ["O", 0.6879, 0.1168, 0.5695], ["P", 0.431, 0.9866, 0.5587], ["O", 0.0067, 0.2816, 0.7136], ["Mg", 0.5225, 0.3694, 0.9096], ["O", 0.1291, 0.588, 0.9014], ["P", 0.853, 0.6071, 0.8465], ["O", 0.1296, 0.1367, 0.4111], ["Mg", 0.5605, 0.2431, 0.5618], ["P", 0.46, 0.4536, 0.4945], ["O", 0.7557, 0.9688, 0.5158], ["Mg", 0.3582, 0.1493, 0.7285], ["Mg", 0.4481, 0.9838, 0.8107], ["O", 0.5848, 0.0273, 0.65], ["O", 0.092, 0.7058, 0.5809], ["O", 0.0503, 0.8326, 0.5162], ["O", 0.9919, 0.2276, 0.95], ["P", 0.6435, 0.9515, 0.9104], ["O", 0.8757, 0.453, 0.5236], ["O", 0.4621, 0.5836, 0.8311], ["O", 0.221, 0.3042, 0.6151], ["Mg", 0.2166, 0.9069, 0.497], ["O", 0.5153, 0.4574, 0.4513], ["O", 0.4951, 0.0851, 0.7618], ["Mg", 0.175, 0.4552, 0.4865], ["P", 0.819, 0.5078, 0.6568], ["O", 0.4345, 0.5274, 0.9203], ["O", 0.3795, 0.886, 0.992], ["O", 0.5021, 0.2389, 0.9521], ["O", 0.4347, 0.3259, 0.8589], ["O", 0.1117, 0.0236, 0.8249], ["O", 0.6442, 0.9615, 0.7209], ["Mg", 0.3747, 0.3727, 0.6295], ["O", 0.6657, 0.4009, 0.5712], ["O", 0.4548, 0.468, 0.5874], ["P", 0.152, 0.6193, 0.9435], ["O", 0.0225, 0.434, 0.4512], ["O", 0.0356, 0.6921, 0.7347], ["O", 0.786, 0.2984, 0.4461], ["O", 0.6341, 0.6325, 0.4186], ["P", 0.4049, 0.6592, 0.9242], ["O", 0.1787, 0.3074, 0.517], ["P", 0.5738, 0.5105, 0.5689], ["Mg", 0.0999, 0.6908, 0.8556], ["O", 0.8012, 0.3599, 0.7405], ["Mg", 0.8609, 0.1713, 0.9068], ["O", 0.5614, 0.9258, 0.5556], ["P", 0.0153, 0.9698, 0.8564], ["P", 0.7155, 0.9818, 0.6743], ["O", 0.2438, 0.0531, 0.9589], ["O", 0.7238, 0.0612, 0.9044], ["O", 0.728, 0.1283, 0.7674], ["O", 0.044, 0.1674, 0.6358], ["O", 0.248, 0.6707, 0.8236], ["O", 0.6279, 0.9428, 0.7963], ["Mg", 0.9107, 0.2172, 0.6682], ["O", 0.2622, 0.8059, 0.4519], ["O", 0.2975, 0.555, 0.743], ["O", 0.0654, 0.8531, 0.8735], ["O", 0.277, 0.2148, 0.8993], ["O", 0.4873, 0.2203, 0.6193], ["O", 0.9778, 0.2793, 0.7859], ["P", 0.7029, 0.9838, 0.5571], ["O", 0.6234, 0.6319, 0.5818], ["O", 0.8281, 0.2342, 0.8509], ["O", 0.4308, 0.0417, 0.4537], ["O", 0.9965, 0.9713, 0.4487], ["O", 0.9879, 0.1781, 0.508], ["O", 0.1825, 0.8727, 0.7711], ["Mg", 0.4965, 0.422, 0.8104], ["O", 0.8507, 0.46, 0.8473], ["O", 0.9312, 0.5535, 0.6851], ["O", 0.0566, 0.5994, 0.5108], ["O", 0.4714, 0.3221, 0.5093], ["Mg", 0.8875, 0.8996, 0.4856], ["O", 0.3622, 0.3795, 0.9915], ["O", 0.7392, 0.6611, 0.8272], ["O", 0.2124, 0.0984, 0.7623], ["O", 0.3378, 0.5155, 0.4941], ["P", 0.1203, 0.1818, 0.522], ["O", 0.9971, 0.478, 0.7524], ["O", 0.6674, 0.8429, 0.8819], ["O", 0.2297, 0.2823, 0.8282], ["O", 0.7642, 0.8993, 0.5874], ["Mg", 0.1309, 0.146, 0.9251], ["O", 0.4055, 0.0053, 0.6061], ["Mg", 0.7296, 0.7055, 0.9231], ["P", 0.3269, 0.232, 0.8556], ["Mg", 0.8787, 0.1265, 0.7977], ["Mg", 0.1944, 0.6927, 0.7609], ["O", 0.8116, 0.6196, 0.7462], ["Mg", 0.1624, 0.2733, 0.7749], ["P", 0.6302, 0.0349, 0.7604], ["O", 0.4377, 0.115, 0.5411], ["O", 0.6271, 0.1326, 0.4166], ["P", 0.375, 0.4468, 0.7288], ["O", 0.1298, 0.1466, 0.5679], ["O", 0.2023, 0.0874, 0.5006], ["P", 0.4651, 0.095, 0.6386], ["O", 0.5515, 0.5318, 0.521], ["O", 0.3937, 0.4345, 0.6844], ["O", 0.0104, 0.3362, 0.585], ["O", 0.1701, 0.5054, 0.9696], ["O", 0.8896, 0.9612, 0.8354], ["Mg", 0.8511, 0.409, 0.5836], ["O", 0.7832, 0.1021, 0.6794], ["O", 0.9694, 0.6364, 0.8235], ["P", 0.038, 0.7161, 0.5413], ["O", 0.3367, 0.9025, 0.5423], ["O", 0.2804, 0.6898, 0.9475], ["O", 0.5041, 0.4528, 0.7511], ["O", 0.0087, 0.0698, 0.8892], ["O", 0.4264, 0.8114, 0.817], ["O", 0.7997, 0.793, 0.4494], ["O", 0.6908, 0.8838, 0.9509], ["O", 0.993, 0.0187, 0.7619], ["O", 0.8408, 0.5759, 0.6172], ["O", 0.6992, 0.5329, 0.6774], ["O", 0.8881, 0.6864, 0.5399], ["O", 0.1324, 0.6201, 0.4201], ["O", 0.6943, 0.3628, 0.8937], ["O", 0.3805, 0.1039, 0.6741], ["P", 0.9383, 0.597, 0.7308], ["Mg", 0.6797, 0.4926, 0.7339], ["P", 0.7517, 0.3531, 0.8519], ["O", 0.7103, 0.5859, 0.9645], ["Mg", 0.3635, 0.1794, 0.4875], ["O", 0.0583, 0.7052, 0.9631], ["O", 0.3808, 0.1065, 0.8449], ["O", 0.3847, 0.728, 0.8842], ["Mg", 0.772, 0.7228, 0.59], ["O", 0.8895, 0.8539, 0.9866], ["O", 0.8689, 0.3992, 0.9835], ["O", 0.862, 0.6498, 0.8901]]}, "definitions": "The barrier for holes is the channel's valence edge less the insulator's, and that for electrons is the insulator's conduction edge less the channel's. By our own rule, the glass's valence edge passes over one filled level for every 20 anions, which in oxides usually puts it 0.2 to 0.7 eV under the highest, and with nitrogen can put it further. Its conduction edge passes over up to as many empty levels that are spread over fewer than ten atoms.", "notes_on_the_results": {"why_null": "Most of this design's stacks have no gap, so charge can cross their interfaces and pin the line-up. The mean barriers are left null, as are those of each stack with no gap."}, "run_times": ["r²SCAN and HSE06 on the channel's crystal in our DFT code (8 atoms): 26 s on 16 vCPUs (Intel Xeon).", "melt, quench and vibrations of the glass with PET-MAD, 6 runs (121 atoms): 3,923 to 8,839 s each on 4 vCPUs (AMD EPYC).", "r²SCAN relaxation of the glass in our DFT code, 6 runs (121 atoms): 111 to 966 s each on 16 vCPUs (AMD EPYC, Intel Xeon).", "levels of the glass in our DFT code, once with HSE06 and twice with dielectric-dependent PBE0, 6 runs (121 atoms): 343 to 695 s each on 16 vCPUs (AMD EPYC, Intel Xeon).", "melt and quench of the insulator on the channel with PET-MAD, 10 runs (236 atoms): 563 to 3,127 s each on 16 vCPUs (AMD EPYC, Intel Xeon).", "r²SCAN relaxation of the stack in our DFT code, 10 runs (236 atoms): 130 to 416 s each on 16 vCPUs (AMD EPYC, Intel Xeon)."]}